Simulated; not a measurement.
{"formula": "Sc3ZrSi8", "space_group": "Pmm2", "property": "relaxed structure and formation energy", "method": {"name": "r²SCAN", "program": "dft", "known_error": "On alloys and other crystals with few anions or none in our tests, it missed measured formation enthalpies by 0.05 eV per atom and volumes by 1.5% on average. Its competing phases and elements may have used any of our builds. Put on one zero, their energies agreed within 0.13 meV per atom in nine of ten, but about one magnetic run in fifty ended in another state."}, "notes": ["A learned potential took the relaxation's first steps, and DFT finished it. No distortion of lower symmetry was looked for, except any that an order of spins or orbitals brings, so the crystal may be unstable against one.", "The hull is built from a list of measured and predicted phases of these elements, in the same method. Most of those were relaxed by a learned potential and then loosely by DFT, which in a few left the potential's cell as it was.", "In our tests the cohesive energies of 22 transition metals missed by 0.4 eV per atom on average, and a compound carries its elements' errors in proportion.", "The states at the Fermi level are averaged over about 0.1 eV.", "A label such as Sc1 counts that element's sites, in the structure's order.", "The formation energy is relative to hcp Sc (ferromagnetic in r²SCAN, unlike the real metal; the moments lower that metal by about 40 meV per Sc atom), ω-Zr (lower in r²SCAN than its usual form) and diamond Si.", "Our list of phases has no other structure of this formula, so none was compared."], "structure": {"cell": {"a": 3.667, "b": 3.721, "c": 14.773}, "sites": [["Sc", "1a", 0, 0, 0], ["Sc", "1b", 0, 0.5, 0.5008], ["Sc", "1c", 0.5, 0, 0.2081], ["Zr", "1d", 0.5, 0.5, 0.7081], ["Si", "1a", 0, 0, 0.3541], ["Si", "1a", 0, 0, 0.653], ["Si", "1b", 0, 0.5, 0.1543], ["Si", "1b", 0, 0.5, 0.8543], ["Si", "1c", 0.5, 0, 0.5502], ["Si", "1c", 0.5, 0, 0.8535], ["Si", "1d", 0.5, 0.5, 0.0547], ["Si", "1d", 0.5, 0.5, 0.3544]], "relaxed_in": "r²SCAN", "before_relaxation": {"source": "a calculated one, made by putting other elements into a structure from the Materials Project or the Crystallography Open Database and relaxing it with the learned potential PET-OMat", "space_group": "Pmm2", "cell": {"a": 3.671, "b": 3.752, "c": 14.689}, "sites": [["Sc", "1a", 0, 0, 0], ["Sc", "1b", 0, 0.5, 0.4996], ["Sc", "1c", 0.5, 0, 0.2056], ["Zr", "1d", 0.5, 0.5, 0.7073], ["Si", "1a", 0, 0, 0.3535], ["Si", "1a", 0, 0, 0.6545], ["Si", "1b", 0, 0.5, 0.1561], ["Si", "1b", 0, 0.5, 0.8545], ["Si", "1c", 0.5, 0, 0.5485], ["Si", "1c", 0.5, 0, 0.8527], ["Si", "1d", 0.5, 0.5, 0.0518], ["Si", "1d", 0.5, 0.5, 0.3509]]}}, "values": {"formation_energy_eV_per_atom": -0.551, "energy_above_hull_meV_per_atom": 49, "cohesive_energy_eV_per_atom": 5.14, "band_gap_eV": 0.0, "states_at_fermi_level_per_eV_per_atom": 0.3, "unenhanced_sommerfeld_coefficient_mJ_per_K2_per_mol_of_atoms": 0.7, "density_g_per_cm3": 3.71, "volume_Å3_per_atom": 16.8, "magnetic_order": "none", "dimensions_of_bonding": 3, "is_polar": true, "nearest_neighbours_Å": {"Si–Si": 2.35, "Sc–Si": 2.71, "Zr–Si": 2.74}, "neighbours": {"Sc1 and Sc3": "10 Si at 2.73 to 2.94 Å and 6 Sc at 3.58 to 3.72 Å", "Sc2": "10 Si at 2.71 to 2.92 Å and 2 Zr at 3.57 Å", "Zr": "10 Si at 2.74 to 2.98 Å and 2 Sc at 3.57 Å", "Si1 and Si8": "4 Si at 2.61 Å and 4 Sc at 2.83 to 2.86 Å", "Si2": "2 Si at 2.38 Å (101° apart), 4 Zr at 2.74 Å and 2 Sc at 2.92 Å", "Si3 and Si7": "2 Si at 2.35 Å (102° apart) and 6 Sc at 2.73 to 2.94 Å", "Si4 and Si6": "4 Si at 2.61 Å, 2 Zr at 2.83 to 2.84 Å and 2 Sc at 2.84 Å", "Si5": "2 Si at 2.38 Å (101° apart), 4 Sc at 2.71 Å and 2 Zr at 2.98 Å"}, "shortest_distances_of_other_pairs_Å": {"Zr–Zr": 3.67}, "lowest_mixture_of_other_formulas": [{"formula": "ScSi", "space_group": "Cmcm", "share_of_atoms": 0.5, "formation_energy_eV_per_atom": -0.87, "structure_is_from": "the Materials Project"}, {"formula": "ZrSi2", "space_group": "Cmcm", "share_of_atoms": 0.25, "formation_energy_eV_per_atom": -0.658, "structure_is_from": "the Materials Project"}, {"formula": "Si", "share_of_atoms": 0.25}], "energy_above_that_mixture_meV_per_atom": 49}, "notes_on_the_results": {"notes": ["No lower state came from starting with parallel or opposed spins."]}, "run_times": {"relaxation_and_ground_state": ["r²SCAN single point, 10 runs (12 atoms): from 13 s (50 k-points, spin-polarised) to 28 s (160 k-points, spin-polarised, light settings) on 4 vCPUs, summing to 3.3 min.", "r²SCAN single point, 4 runs: from 8 s (12 atoms, 462 k-points) to 28 s (24 atoms, 96 k-points, spin-polarised, light settings) on 16 vCPUs (AMD EPYC), summing to 73 s.", "r²SCAN relaxation, 2 runs (12 atoms): 17 s (196 k-points, 6 steps) and 18 s (462 k-points, 4 steps) on 16 vCPUs (AMD EPYC).", "r²SCAN single point with band energies (12 atoms, 224 k-points, bands at 226 k-points): 13 s on 16 vCPUs (AMD EPYC).", "Together these used 46 vCPU-minutes."]}}